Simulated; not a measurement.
{"formula": "K2LaAcTe4", "space_group": "P2/m", "property": "electric field gradients and quadrupole couplings", "method": {"name": "r²SCAN+rVV10", "program": "dft", "known_error": "In our tests on 74 crystals, 83 quadrupole couplings of various elements lay typically 10% from the measured ones, and within 25% four times in five, though small ones can be far off."}, "notes": ["The gradients are for atoms at rest. Vzz is the tensor's principal value of largest size. A coupling is the size of eQVzz/h, for the isotope's tabulated quadrupole moment Q (Stone, IAEA, INDC(NDS)-0833, 2021). A site's number counts its element's sites in the structure's order.", "Spin–orbit coupling is left out, which can move the gradients at and beside Te. In our tests it moved some heavy elements' by next to nothing, and Bi's in Bi₂Se₃ by over half.", "We haven't compared a gradient at Ac with measurement, so the known error doesn't cover it.", "The remaining notes are on the crystal's structure and ground state.", "The gap in r²SCAN+rVV10 is typically 20 to 30% too narrow, by our tests.", "With spin–orbit coupling a gap in r²SCAN+rVV10 is usually too narrow, so it needn't be nearer the real one than the gap without."], "structure": {"cell": {"a": 8.235, "b": 4.753, "c": 8.541, "beta": 108.74}, "sites": [["K", "1a", 0, 0, 0], ["K", "1e", 0.5, 0.5, 0], ["La", "1f", 0, 0.5, 0.5], ["Ac", "1g", 0.5, 0, 0.5], ["Te", "2m", 0.2343, 0, 0.7221], ["Te", "2n", 0.2513, 0.5, 0.2738]], "relaxed_in": "r²SCAN+rVV10", "starting_structure": "a calculated one from the Alexandria database"}, "values": {"sites": {"K1": {"Vzz_1e21_V_per_m2": -0.52, "asymmetry": 0.23, "isotope": "39K", "quadrupole_coupling_size_MHz": 0.764, "highest_NQR_line_MHz": 0.385}, "K2": {"Vzz_1e21_V_per_m2": -0.44, "asymmetry": 0.25, "isotope": "39K", "quadrupole_coupling_size_MHz": 0.644, "highest_NQR_line_MHz": 0.325}, "La": {"Vzz_1e21_V_per_m2": 1.65, "asymmetry": 0.24, "Vzz_axis": "at 51° to its shortest bond (to Te)", "isotope": "139La", "quadrupole_coupling_size_MHz": 8.24, "highest_NQR_line_MHz": 1.76}, "Ac": {"Vzz_1e21_V_per_m2": 4.84, "asymmetry": 0.34}, "Te1": {"Vzz_1e21_V_per_m2": -1.85, "asymmetry": 0.38}, "Te2": {"Vzz_1e21_V_per_m2": 1.81, "asymmetry": 0.69}}}, "ground_state": {"method": "r²SCAN+rVV10", "program": "dft", "energy_above_hull_meV_per_atom": 3, "magnetic_order": "none"}, "run_times": {"this_property": ["r²SCAN+rVV10 single point with electric field gradients (8 atoms, 120 k-points): 39 s on 4 vCPUs (Intel Xeon)."]}}